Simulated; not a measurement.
{"formula": "TlMn2Se4", "space_group": "P2/m", "property": "orbital make-up of the electronic states", "method": {"name": "r²SCAN+rVV10, with Löwdin's projections of the states", "program": "our DFT code", "known_error": "In our tests on 61 crystals, our DFT code and VASP agreed within 0.05 eV on a centre and 1 point on a share nine times in ten, but another choice of orbitals often changes a share by 10 to 60% of itself, and typically moves a centre by 0.1 eV, or by 0.3 for an early metal's d and 0.7 for a metal's p."}, "notes": ["Our DFT code projects the states on free atoms' orbitals, made orthogonal by Löwdin's method, and our own script averages over energy, so counts and shares are approximate.", "A shell's centre is the mean energy of the middle 80% of its filled states, over all its element's atoms, and its marks are the means around their 10% and 90% points. Its count includes its share of the bonds, so a formally empty shell has one too.", "Energies are from the Fermi level, and states are counted down to −12 eV, or −17 for Tl 6s, Tl 6p and Se 4p. A shell may have gaps between its marks, so its centre is a mean and needn't be a level. Weight in a distant band can pull a mark far out, and the centre too.", "Densities of states are of both spins, and are converged to about 5%, except beside narrow peaks and in dips. Those at the Fermi level are averaged over about 0.1 eV, so beside a steep edge they take in its tail.", "The rest of the states lies in shells that aren't named, such as most elements' outer s, or in no orbital, as between the atoms. Most metals' empty p shells aren't projected on, so their neighbours' counts and shares take in part of that weight.", "These states are calculated without spin–orbit coupling, which would split Se 4p and Tl 6p.", "The remaining notes are on the crystal's structure and ground state.", "Without a U, r²SCAN+rVV10 can turn an insulating sulfide or selenide with moments into a metal, as r²SCAN did GaV₄S₈ in our tests, though most such metals had no gap in HSE06 either.", "r²SCAN+rVV10 can give a metal moments that are too large, or that the real one lacks, and can choose the wrong order."], "values": {"filled_shells": {"Tl 6s": {"electrons_per_atom": 1.8, "centre_eV": -5.18, "lower_mark_eV": -6.9, "upper_mark_eV": -1.8}, "Tl 6p": {"electrons_per_atom": 1.0, "centre_eV": null, "lower_mark_eV": null, "upper_mark_eV": -0.9}, "Mn 3d": {"electrons_per_atom": 5.3, "centre_eV": -3.65, "lower_mark_eV": -4.9, "upper_mark_eV": -2.0}, "Se 4p": {"electrons_per_atom": 4.6, "centre_eV": -3.18, "lower_mark_eV": -5.4, "upper_mark_eV": -1.1}}, "states_at_the_fermi_level_per_eV_per_atom": 0.39, "mean_states_per_eV_per_atom_in_ranges_from_the_fermi_level": {"−1.5 to 0 eV": 0.34, "−0.3 to 0 eV": 0.35, "0 to 0.3 eV": 0.4, "0 to 1.5 eV": 0.5}, "shares_at_the_fermi_level_percent": {"Se 4p": 59, "Mn 3d": 28, "Tl 6p": 7, "Tl 6s": 1, "the rest": 5}, "states_at_the_fermi_level_per_eV_per_atom_of_its_element": {"Tl 6s": 0.036, "Tl 6p": 0.19, "Mn 3d": 0.39, "Se 4p": 0.41}}, "structure": {"cell": {"a": 6.271, "b": 3.653, "c": 7.691, "beta": 90.49}, "sites": [["Tl", "1a", 0, 0, 0], ["Mn", "1c", 0, 0, 0.5], ["Mn", "1h", 0.5, 0.5, 0.5], ["Se", "2m", 0.3325, 0, 0.3182], ["Se", "2n", 0.1691, 0.5, 0.6855]], "relaxed_in": "r²SCAN+rVV10", "starting_structure": "a calculated one from the Alexandria database"}, "ground_state": {"method": "r²SCAN+rVV10", "program": "our DFT code", "energy_above_hull_meV_per_atom": 29, "magnetic_order": "ferromagnetic"}, "notes_on_the_results": {"notes": ["Part of Tl 6p lies far down, among the s bands, which pull its lower mark down to −13.6 eV, and can pull its centre too, which comes out at −5.39 eV, so neither is given as a value.", "Within 1.5 eV of the Fermi level the density of states, per eV and atom and averaged over about 0.1 eV, is highest (0.67) at +1.15 eV. Within 1.5 eV of the Fermi level it is lowest (0.26) at −0.60 eV."]}, "run_times": {"this_property": ["Our DFT code, r²SCAN+rVV10 single point with density of states (7 atoms, 300 k-points, 1,782-point k-mesh for the density of states, spin-polarised): 45 s on 16 vCPUs (AMD EPYC)."]}}